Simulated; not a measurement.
{"formula": "FePdSbO6", "space_group": "P-31c", "property": "band gap and magnetic moments under pressure", "method": {"name": "r²SCAN+U (U = 2.5 eV on Fe), from cells of slightly less and more volume with the shape and atoms relaxed, at 0 K", "program": "dft", "known_error": "In our tests of r²SCAN on nine mostly stiff crystals without moments, the gap's dE/d ln V was on average 1.0 eV from the measured one and its dE/dP 7 meV per GPa, though a soft crystal's error per GPa can be many times that, and those tests say nothing of a magnet's slopes."}, "notes": ["The slopes leave out spin–orbit coupling, which can change them.", "The remaining notes are on the crystal's structure and ground state.", "In our tests on oxides, the gap in r²SCAN with a U missed measured ones by 0.5 eV on average, and was about as often too wide as too narrow.", "r²SCAN+U can choose the wrong magnetic order, or give one to a crystal that really has none."], "values": {"gap_slope_with_pressure_meV_per_GPa": 12.7, "gap_slope_with_log_volume_eV": -2.32, "least_direct_gap_slope_with_log_volume_eV": -2.47, "log_moment_slope_with_log_volume": 0.04, "hydrostatic_bulk_modulus_GPa": 183}, "structure": {"cell": {"a": 5.09, "c": 8.726}, "sites": [["Fe", "2b", 0, 0, 0], ["Pd", "2c", "1/3", "2/3", 0.25], ["Sb", "2d", "2/3", "1/3", 0.25], ["O", "12i", 0.001, 0.3402, 0.6275]], "relaxed_in": "r²SCAN+U (U = 2.5 eV on Fe)", "starting_structure": "a calculated one from the Alexandria database"}, "ground_state": {"method": "r²SCAN+U", "program": "dft", "energy_above_hull_meV_per_atom": 60, "band_gap_eV": 1.52, "band_gap_with_spin_orbit_eV": 1.53, "magnetic_order": "antiferromagnetic"}, "notes_on_the_results": {"notes": ["With 2% less and more volume (steps of 0.02 in ln V), and the shape and atoms relaxed, in the same magnetic order, the pressure changes by +3.82 and −3.48 GPa, which is a bulk modulus of 183 GPa. Each 1% of volume changes a by 0.21% and c by 0.58%.", "The r²SCAN+U gap changes by +46 meV when squeezed and by −47 meV when stretched, so dE/d ln V is −2.32 eV and dE/dP is 12.7 meV per GPa.", "The least direct gap changes by +49 meV when squeezed and by −50 meV when stretched, so its dE/d ln V is −2.47 eV and its dE/dP is 13.5 meV per GPa.", "The integral of the spin density's size, which is 0.54 μB per atom, changes by −0.08% when squeezed and by +0.07% when stretched, so d ln m/d ln V is 0.04."]}, "run_times": {"this_property": ["r²SCAN+U relaxation in a fixed cell, 5 runs (18 atoms, 320 k-points, spin-polarised): from 23 s (2 steps) to 41 s (4 steps) on 16 vCPUs (AMD EPYC), summing to 2.7 min.", "r²SCAN+U single point with band energies, 3 runs (18 atoms, 320 k-points, bands at 34 k-points, spin-polarised): 18 to 24 s each on 16 vCPUs (AMD EPYC), summing to 61 s.", "Together these used 59 vCPU-minutes."]}}